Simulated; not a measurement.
{"formula": "Hf4InAl", "space_group": "C2/m", "property": "plasma frequency and Fermi velocity", "method": {"name": "r²SCAN", "program": "The DFT code and BoltzTraP2 26.3.1", "known_error": "In our tests on 28 metals, its plasma frequencies missed the measured ones by 13% in the median and were mostly too high, most of all in the magnets Fe and FeSn, at 1.7 and 2.6 times the measured."}, "notes": ["BoltzTraP2 interpolated the bands from 3596 irreducible k-points. The sums over the Fermi surface are at 300 K, without spin–orbit coupling. The plasma frequency is Drude's, unscreened. All electrons are taken to have one mean free path λ, which isn't calculated. Correlations that make electrons heavier are left out."], "structure": {"cell": {"a": 10.557, "b": 3.222, "c": 7.933, "beta": 112.03}, "sites": [["Hf", "4i", 0.3358, 0, 0.1754], ["Hf", "4i", 0.3387, 0, 0.6622], ["In", "2a", 0, 0, 0], ["Al", "2c", 0, 0, 0.5]], "relaxed_in": "r²SCAN", "starting_structure": "a calculated one from the Alexandria database"}, "values": {"plasma_frequency_eV": 3.3, "rms_fermi_velocity_1e5_m_per_s": 4.36, "resistivity_times_mean_free_path_1e-16_ohm_m2": 21.7, "lowest_plasma_frequency_eV": 2.32, "highest_plasma_frequency_eV": 4.4, "resistivity_times_mean_free_path_along_best_axis_1e-16_ohm_m2": 14.2, "resistivity_times_mean_free_path_along_worst_axis_1e-16_ohm_m2": 38.7}, "ground_state": {"method": "r²SCAN", "program": "dft", "energy_above_hull_meV_per_atom": 51, "magnetic_order": "none"}, "notes_on_the_results": {"notes": ["The plasma frequency is 4.40 eV along b, 2.83 at 3° from c and 2.32 at 3° from the normal to the bc plane, with a root mean square of 3.30. On their own k-mesh, these sums have 0.46 states per eV and atom at the Fermi level.", "The resistivity times λ is 14.2 × 10⁻¹⁶ Ω m² along b, 23.8 along c and 38.7 normal to the bc plane, with a harmonic mean of 21.7."]}, "run_times": {"this_property": ["r²SCAN single point with band energies, 8 runs (6 atoms, 400 k-points): from 8 s (bands at 320 k-points) to 29 s (bands at 1,798 k-points) on 16 vCPUs, summing to 2.2 min.", "BoltzTraP2, band interpolation and Boltzmann transport, 3 runs (6 atoms, 6 bands): from 4 s (448 irreducible k-points) to 8 s (1,171 irreducible k-points) on 4 vCPUs (Intel Xeon), summing to 17 s.", "BoltzTraP2, band interpolation and Boltzmann transport (6 atoms, 6 bands, 3,596 irreducible k-points): 32 s on 32 vCPUs (Intel Xeon).", "Together these used 54 vCPU-minutes."]}}